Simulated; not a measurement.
{"formula": "LuNiSi3", "space_group": "Cmmm", "property": "the elastic constants, and the bulk, shear and Young's moduli, in a hybrid", "method": {"name": "small strains in a hybrid, starting from the crystal as relaxed in r²SCAN0", "program": "dft", "run_in": "r²SCAN0", "as_run": ["The DFT code strained the relaxed crystal in r²SCAN0. Its stresses are corrected for a coarse k-mesh by runs of r²SCAN. r²SCAN has next to no gap there, so a second coarse mesh checks that correction. With unscreened exchange a metal's shear constants may be further off."], "in_general": "The crystal is strained slightly along each independent direction, in the hybrid that relaxed it and its own magnetic order. Each cell's atoms are relaxed on a coarse k-mesh, and r²SCAN's change of stress on a fine one corrects for that, except in a magnetic or correlated insulator, or where a strain nearly closes r²SCAN's gap. The moduli are Hill's means at 0 K. The DFT code relaxes the crystal and each strained cell's atoms, and gives the stresses. Our own scripts combine them and fit the constants.", "caveats": ["Those differ slightly, which adds to the error of any difference between the runs, and can by itself fail a check."]}, "notes": ["The DFT code strained the relaxed crystal in r²SCAN0. Its stresses are corrected for a coarse k-mesh by runs of r²SCAN. r²SCAN has next to no gap there, so a second coarse mesh checks that correction. With unscreened exchange a metal's shear constants may be further off."], "caution": "Some of these results are doubtful; see the notes after them.", "structure": {"cell": {"a": 3.863, "b": 20.669, "c": 3.872}, "sites": [["Lu", "4i", 0, 0.1691, 0], ["Ni", "4j", 0, 0.3893, 0.5], ["Si", "4i", 0, 0.4434, 0], ["Si", "4j", 0, 0.0567, 0.5], ["Si", "4j", 0, 0.2821, 0.5]], "relaxed_in": "r²SCAN0", "starting_structure": "a calculated one, made by putting other elements into a structure from the Materials Project or the Crystallography Open Database and relaxing it with the learned potential PET-OMat"}, "values": {"bulk_modulus_in_GPa": 141, "shear_modulus_in_GPa": 103, "Young's_modulus_in_GPa": 248}, "notes_on_the_results": {"notes": ["Elastic constants in GPa (atoms relaxed under strains of about 2%, x along a and y in the plane of a and b): C₁₁ = 283, C₁₂ = 80.3, C₁₃ = 52.1, C₂₂ = 351, C₂₃ = 67.7, C₃₃ = 252, C₄₄ = 91.8, C₅₅ = 88.7, C₆₆ = 111.", "A polycrystal, by Hill's mean: bulk modulus 141 GPa, shear modulus 103 GPa, Young's modulus 248 GPa, Poisson's ratio 0.21.", "A strain moves atoms by up to 0.07 Å, so a constant may depend on the strain's size.", "With 216 k-points on the coarse mesh in place of 100, the bulk and shear moduli are 141 and 102 GPa, and single strains' stiffnesses move by up to 10%.", "Held at r²SCAN0's lattice and not its own, and with its atoms relaxed, r²SCAN gives a bulk modulus of 140 GPa and a shear modulus of 95.6 GPa."], "on_the_method": {"caveats": ["With 216 k-points on the coarse mesh in place of 100, the bulk and shear moduli are 141 and 102 GPa, and single strains' stiffnesses move by up to 10%."]}}, "run_times": {"this_calculation": ["r²SCAN relaxation in a fixed cell for the elastic constants, 7 runs (10 atoms, 15×15×15 k-mesh): from 2.4 min (4 steps) to 9.1 min (7 steps) on 16 vCPUs, summing to 37 min.", "r²SCAN0 relaxation in a fixed cell for the elastic constants, 6 runs (10 atoms, 100 k-points): from 4.5 min to 14 min (both of those: 5 steps) on 16 vCPUs, summing to 54 min.", "r²SCAN single point for the elastic constants, 12 runs (10 atoms): from 10 s (100 k-points) to 28 s (216 k-points) on 4 vCPUs (Intel Xeon), summing to 4.0 min.", "r²SCAN single point for the elastic constants, 6 runs (10 atoms, 15×15×15 k-mesh): 32 to 87 s each on 16 vCPUs, summing to 5.7 min.", "r²SCAN0 single point for the elastic constants, 6 runs (10 atoms, 216 k-points): 3.8 to 8.4 min each on 16 vCPUs, summing to 32 min.", "Together these used 35 vCPU-hours."]}}